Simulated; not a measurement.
{"formula": "CaHg2", "space_group": "P6/mmm", "property": "phonon-limited electrical resistivity", "method": {"name": "Harmonic phonons and their coupling to the electrons by linear response in r²SCAN, without spin–orbit coupling, and then the Boltzmann equation, whose result our own script scales to the converged plasma energy", "program": "dft", "known_error": "In our tests it gave 0.35 to 1.6 times the measured resistivities of 37 compounds, and typically 0.85 times."}, "notes": ["The mesh of phonons stands for a supercell 14 Å wide. The electrons' smearing of 0.4 eV, with which the phonons were calculated, can hide a weak charge-density wave. For the sums over the Fermi surface, the phonons and their coupling were interpolated onto a much denser mesh.", "The resistivity that is given without an axis is the inverse of the conductivity's mean over directions, the mean free path is a mean too, and the plasma energy a root mean square.", "Spin–orbit coupling is left out, which may matter with Hg.", "In our tests on 20 superconductors, λ in r²SCAN was typically 1.5 times the value inferred from experiment."], "structure": {"cell": {"a": 4.94, "c": 3.576}, "sites": [["Ca", "1a", 0, 0, 0], ["Hg", "2d", "1/3", "2/3", 0.5]], "relaxed_in": "r²SCAN", "starting_structure": "a calculated one from the Materials Project"}, "values": {"resistivity_300K_microohm_cm": 24, "resistivity_by_axis_300K_microohm_cm": {"a": 29, "c": 18}, "resistivity_rise_300K_percent_per_K": 0.34, "resistivity_77K_microohm_cm": 5.6, "resistivity_of_8nm_wire_along_best_of_three_axes_300K_microohm_cm": 28, "current_weighted_mean_free_path_300K_nm": 6.8, "drude_lifetime_300K_fs": 7.4, "electronic_thermal_conductivity_by_wiedemann_franz_300K_W_per_m_K": 30, "plasma_energy_eV": 5.2, "plasma_energy_by_axis_eV": {"a": 4.8, "c": 6.0}, "root_mean_square_fermi_speed_1e6_m_per_s": 0.8, "states_of_both_spins_at_fermi_level_per_eV_per_atom": 0.42, "electron_phonon_coupling_lambda": 0.48, "transport_electron_phonon_coupling": 0.64, "phonon_energy_below_which_half_of_the_transport_coupling_lies_meV": 4.7, "phonon_energy_below_which_half_of_the_resistivity_at_77K_lies_meV": 4.6}, "ground_state": {"method": "r²SCAN", "program": "dft", "energy_above_hull_meV_per_atom": 0, "magnetic_order": "none"}, "notes_on_the_results": {"notes": ["In μΩ cm, the resistivity is 1207 times the transport coupling, λ_tr, over the square of the plasma energy in eV, times 0.99 for how fully 300 K excites the phonons, and times 0.87 for the rest: the current favours the states that scatter least, and the bands change within kT of the Fermi level. The rise with temperature and the value at 77 K are by Ziman's formula, which at 77 K lay 10 to 80% above the full Boltzmann equation in our tests.", "The wire is a square one along c, the best of three directions at right angles, whose walls scatter every electron diffusely. Wires in other directions may differ: in our two tests on cubic metals, they gave up to 7% more in NiAl, and about twice as much in ReO₃.", "The mean free path isn't scaled to the converged plasma energy, and its convergence with the mesh for the Fermi surface wasn't checked. With an eighth of the points on the mesh for the Fermi surface, the resistivity comes out 2% higher, and the wire's differs by 1%. The full mesh's density of states is within 3% of the converged one. The phonons' own mesh wasn't refined. At q = (0.5, 0, 0) and q = (0.5, 0, 0.5) in the reciprocal axes of the cell that is given, where a distortion would double the primitive cell, the phonons are merely interpolated, so an instability there could be missed."]}, "run_times": {"this_property": ["r²SCAN single point (3 atoms, 175 k-points): 5 s on 4 vCPUs (AMD EPYC).", "r²SCAN relaxation (3 atoms, 704 k-points, 5 steps): 10 s on 4 vCPUs (AMD EPYC).", "r²SCAN relaxation (3 atoms, 3,724 k-points, 5 steps): 8 s on 16 vCPUs (AMD EPYC).", "r²SCAN DFPT electron–phonon coupling with its ground state, Boltzmann resistivity and Eliashberg equations (3 atoms, 288 k-points, 36-point q-mesh, 7,776-point fine k- and q-mesh): 2.7 min on 16 vCPUs (AMD EPYC).", "Together these used 47 vCPU-minutes."]}}